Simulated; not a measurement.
{"formula": "RuCuAl2", "space_group": "P4/mmm", "property": "optical response and colour of a metal", "method": {"name": "r²SCAN", "program": "dft", "known_error": "In our tests on 21 metals, its reflectance near 633 nm missed the measured one by 4 percentage points in the median, but by 19 to 28 in copper, TiN and AuAl₂, and in an earlier test by 38 in VN."}, "notes": ["The spectrum is that of independent particles, without local fields or spin–orbit coupling. The free electrons' damping isn't calculated, but taken as 0.1 eV. The transitions between bands are smeared by 0.1 eV, and their lifetimes, which would smooth peaks and dips, are left out.", "A reflectance is a flat surface's at normal incidence, and the colour is that of its mirror reflection in daylight. They and ε are means over polarisations. The film is free-standing and has that mean ε, and the sunlight is AM1.5G. The sphere is far smaller than the wavelength, and a value for a range is a mean over photon energy. The dip is the lowest clear local minimum from 390 to 750 nm, and its place is only rough.", "r²SCAN puts the filled d bands of Cu too high, so any transitions from them begin too low, in a true metal by some tenths of an eV.", "The lowest plasmon is taken as the first energy at which ε₁ rises through zero with an ε₂ under 2, or under 5 if that zero is sharp. The strongest peak of energy loss can lie far higher. Over 8 eV ε₁ often grazes zero, so the plasmon can be many eV wide, and another zero could have counted. Its energy hasn't been tested against measurement."], "values": {"unscreened_plasma_energy_of_free_electrons_eV": 5.71, "least_unscreened_plasma_energy_over_polarisations_eV": 5.02, "polarisation_of_plasmon_and_onset": "across c", "lowest_plasmon_eV": 20.12, "interband_onset_eV": null, "reflectance_percent": {"450 nm": 41, "550 nm": 49, "633 nm": 57, "650 nm": 56}, "permittivity_at_633_nm": {"ε1": -4.8, "ε2": 20}, "dip_in_reflectance": {"wavelength_nm": 410, "reflectance_percent": 36}, "interband_ε2": {"0.5 eV": 22, "0.75 eV": 23, "1 eV": 12, "1.25 eV": 12, "1.5 eV": 14, "2 eV": 18, "3 eV": 7.6, "5 eV": 8.6}, "plasmonic_quality_−ε1/ε2_at_633_nm": 0.24, "colour_CIELAB": {"L*": 76, "a*": 4, "b*": 10, "C*": 10}, "sunlight_absorbed_by_an_opaque_piece_percent": 44, "daylight_through_a_10_nm_film_percent": 33, "width_of_hyperbolic_range_eV": 0.0, "absorption_of_a_small_sphere_in_water_um2_per_um3": {"400 to 700 nm": 19, "700 to 1350 nm": 7.7}, "mean_interband_ε2_from_800_to_2500_nm": 16}, "structure": {"cell": {"a": 3.042, "c": 5.673}, "sites": [["Ru", "1a", 0, 0, 0], ["Cu", "1b", 0, 0, 0.5], ["Al", "2h", 0.5, 0.5, 0.2423]], "relaxed_in": "r²SCAN", "starting_structure": "a calculated one from the Alexandria database"}, "ground_state": {"method": "r²SCAN", "program": "dft", "energy_above_hull_meV_per_atom": 21, "magnetic_order": "none"}, "notes_on_the_results": {"notes": ["The free electrons' plasma energy is 5.71 eV (6.0 across c and 5.0 along c). The plasmon is given for light polarised across c, where the crystal conducts best. That polarisation's ε₁ first rises through zero at 1.33 eV, but with an ε₂ of 12 that is too damped to count as a plasmon. The lowest zero that is sharp, or has little loss, is the plasmon at 20.12 eV.", "Up to 8 eV, the mean ε₂ of the transitions between bands has local peaks of 27 at 0.6 eV, 22 at 1.8 eV, 13 at 3.4 eV and 11 at 5.4 eV. For light polarised across c, the ε₂ of the transitions between bands is already over 1 at 0.3 eV, the lowest energy that is looked at, so no onset is given. A clear window, in which it stays under 1 just above the plasmon, is looked for only where the plasmon lies under 5 eV.", "At 633 nm, by axis, ε is −6.8 + 25i across c and −0.91 + 11i along c. Depending on the polarisation, it reflects 63% across c and 46% along c, a contrast of 17 points.", "Between 0.5 and 5 eV, a small sphere of it in water absorbs with its most prominent peak at 1.27 eV, where its cross-section for each volume is 11 μm² per μm³ and ε is −3.0 + 11i for the polarisation that absorbs most. By 5 eV that cross-section has risen further, to 39. The sphere's plasmon needs ε₁ near −3.5 and a small ε₂.", "From 5.43 eV to 6.60 eV, ε₁ is negative for one polarisation and positive for another, and that is the widest of several such stretches. But to count as hyperbolic it has to be larger in size than ε₂ in both, and no such range is 0.05 eV wide. Within that stretch it comes nearest at 5.84 eV, where ε is 2.2 + 8.3i across c and −1.4 + 9.1i along c."]}, "run_times": {"this_property": ["r²SCAN single point with independent-particle optics (4 atoms, 1,152 k-points, 44 bands, k·p interpolation between the k-points): 29 s on 4 vCPUs (AMD EPYC)."]}}